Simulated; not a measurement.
{"formula": "PS3F", "space_group": "Pc", "property": "infrared spectrum", "method": {"name": "r²SCAN+rVV10, from the harmonic vibrations at Γ and the Born charges, with the response to a field in r²SCAN", "program": "dft", "known_error": "In our tests of r²SCAN on 200 measured infrared and Raman lines of 41 crystals, half of the frequencies were within 1.6% and nine in ten within 7%, soft ones worst, but no intensity was compared with a measurement."}, "notes": ["By symmetry, the optical modes are 13A′ + 14A″, seen in both Raman and infrared spectra.", "Only a few kinds of bond are examined in naming a mode's motion, so it may also stretch others.", "The lines are at their harmonic, transverse frequencies. Stability away from Γ wasn't calculated. Intensities are areas, averaged over directions and for a mole of the formula as it's written. A relative one has the largest as 100. Brackets give the direction of the field that is absorbed. Only the main shares of the kinetic energy are given.", "The remaining notes are on the crystal's structure and ground state.", "The gap in r²SCAN+rVV10 is typically 20 to 30% too narrow, by our tests."], "caution": "Some of these results are doubtful; see the notes after them.", "structure": {"cell": {"a": 6.504, "b": 6.433, "c": 6.952, "beta": 129.59}, "sites": [["P", "2a", 0, 0.1981, 0], ["S", "2a", -0.0834, 0.1189, 0.5126], ["S", "2a", 0.2225, 0.2119, 0.872], ["S", "2a", 0.6892, 0.3665, 0.829], ["F", "2a", 0.2371, 0.2566, 0.2774]], "relaxed_in": "r²SCAN+rVV10", "starting_structure": "a calculated one from the Alexandria database"}, "values": {"infrared_active_lines": 27, "strongest_line_cm-1": 463, "its_intensity_km_per_mol": 301, "total_intensity_km_per_mol": 1192, "highest_polar_longitudinal_frequency_cm-1": 879, "lines": [{"frequency_cm-1": 32, "symmetry": "A″ (∥ b)", "relative_intensity": 0, "raman_active": true, "kinetic_energy": "S 58%, F 26%, P 16%"}, {"frequency_cm-1": 53, "symmetry": "A″ (∥ b)", "relative_intensity": 0, "raman_active": true, "kinetic_energy": "S 95%"}, {"frequency_cm-1": 58, "symmetry": "A′ (⊥ b)", "relative_intensity": 0, "raman_active": true, "kinetic_energy": "S 83%"}, {"frequency_cm-1": 71, "symmetry": "A′ (⊥ b)", "relative_intensity": 0, "raman_active": true, "kinetic_energy": "S 78%, F 21%"}, {"frequency_cm-1": 93, "symmetry": "A″ (∥ b)", "relative_intensity": 0, "raman_active": true, "kinetic_energy": "S 70%, F 22%"}, {"frequency_cm-1": 117, "symmetry": "A″ (∥ b)", "relative_intensity": 0, "raman_active": true, "kinetic_energy": "S 89%"}, {"frequency_cm-1": 146, "symmetry": "A′ (⊥ b)", "relative_intensity": 0, "raman_active": true, "kinetic_energy": "S 52%, F 36%"}, {"frequency_cm-1": 165, "symmetry": "A′ (⊥ b)", "relative_intensity": 0, "raman_active": true, "kinetic_energy": "S 78%"}, {"frequency_cm-1": 179, "symmetry": "A′ (⊥ b)", "relative_intensity": 0, "raman_active": true, "kinetic_energy": "S 81%, F 16%"}, {"frequency_cm-1": 185, "symmetry": "A″ (∥ b)", "relative_intensity": 0, "raman_active": true, "kinetic_energy": "S 70%, F 16%"}, {"frequency_cm-1": 217, "symmetry": "A″ (∥ b)", "relative_intensity": 0, "raman_active": true, "kinetic_energy": "S 62%, F 31%"}, {"frequency_cm-1": 234, "symmetry": "A″ (∥ b)", "relative_intensity": 0, "raman_active": true, "kinetic_energy": "F 39%, S 39%, P 22%"}, {"frequency_cm-1": 261, "symmetry": "A′ (⊥ b)", "relative_intensity": 14, "raman_active": true, "kinetic_energy": "S 47%, F 47%"}, {"frequency_cm-1": 279, "symmetry": "A″ (∥ b)", "relative_intensity": 0, "raman_active": true, "kinetic_energy": "S 54%, F 38%"}, {"frequency_cm-1": 288, "symmetry": "A′ (⊥ b)", "relative_intensity": 4, "raman_active": true, "kinetic_energy": "S 54%, F 24%, P 22%"}, {"frequency_cm-1": 301, "symmetry": "A′ (⊥ b)", "relative_intensity": 0, "raman_active": true, "kinetic_energy": "S 46%, F 37%, P 17%"}, {"frequency_cm-1": 308, "symmetry": "A″ (∥ b)", "relative_intensity": 14, "raman_active": true, "kinetic_energy": "S 57%, F 27%, P 16%"}, {"frequency_cm-1": 404, "symmetry": "A″ (∥ b)", "relative_intensity": 2, "raman_active": true, "kinetic_energy": "S 63%, P 25%", "motion": "stretches P–S"}, {"frequency_cm-1": 410, "symmetry": "A′ (⊥ b)", "relative_intensity": 3, "raman_active": true, "kinetic_energy": "S 75%, P 17%", "motion": "stretches P–S"}, {"frequency_cm-1": 463, "symmetry": "A′ (⊥ b)", "relative_intensity": 100, "raman_active": true, "kinetic_energy": "P 57%, S 41%", "motion": "stretches P–S"}, {"frequency_cm-1": 487, "symmetry": "A″ (∥ b)", "relative_intensity": 0, "raman_active": true, "kinetic_energy": "S 93%"}, {"frequency_cm-1": 501, "symmetry": "A′ (⊥ b)", "relative_intensity": 12, "raman_active": true, "kinetic_energy": "S 90%"}, {"frequency_cm-1": 532, "symmetry": "A″ (∥ b)", "relative_intensity": 8, "raman_active": true, "kinetic_energy": "P 57%, S 40%", "motion": "stretches P–S"}, {"frequency_cm-1": 693, "symmetry": "A″ (∥ b)", "relative_intensity": 86, "raman_active": true, "kinetic_energy": "P 48%, S 39%", "motion": "stretches P–S"}, {"frequency_cm-1": 704, "symmetry": "A′ (⊥ b)", "relative_intensity": 55, "raman_active": true, "kinetic_energy": "P 47%, S 38%", "motion": "stretches P–S"}, {"frequency_cm-1": 858, "symmetry": "A′ (⊥ b)", "relative_intensity": 93, "raman_active": true, "kinetic_energy": "P 48%, F 47%", "motion": "stretches P–F"}, {"frequency_cm-1": 860, "symmetry": "A″ (∥ b)", "relative_intensity": 0, "raman_active": true, "kinetic_energy": "F 48%, P 48%", "motion": "stretches P–F"}]}, "ground_state": {"method": "r²SCAN+rVV10", "program": "dft", "energy_above_hull_meV_per_atom": 79, "magnetic_order": "none"}, "notes_on_the_results": {"notes": ["The second strongest line, at 858 cm⁻¹, is 93% as strong as the strongest, so a small error could make them change places.", "The Born charges, as means over directions and each element's atoms, are 2.63 for P, −0.53 for S and −1.04 for F. A line's dipole needn't follow from the mean Born charges, since their principal values run from 1.30 to 3.53 for P, from −2.05 to 0.39 for S and from −1.68 to −0.68 for F.", "The remaining notes are on the crystal's structure and ground state.", "The crystal's relaxation moved far from the starting structure."]}, "run_times": {"this_property": ["r²SCAN+rVV10 finite-difference Γ-point phonons with their ground state (10 atoms, 72 k-points): 2.2 min on 16 vCPUs (Intel Xeon).", "r²SCAN DFPT permittivity and Born charges with their ground state (10 atoms, 72 k-points, further k-points of its own for the field's response): 12 s on 16 vCPUs (Intel Xeon).", "Together these used 39 vCPU-minutes."]}}